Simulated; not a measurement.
{"formula": "Ba2SrB2S6", "space_group": "C2/m", "property": "effective masses", "method": {"name": "r²SCAN+rVV10 without spin–orbit coupling or phonons, as the bare bands' conductivity masses, averaged over each edge's carriers at 300 K", "program": "The DFT code and BoltzTraP2 26.3.1", "known_error": "In our tests against HSE06 with spin–orbit coupling, r²SCAN's mean masses were 8% off for the electrons of 12 semiconductors and 13% off for the holes of nine, which were mostly too light."}, "notes": ["A carrier's mass is the harmonic mean over directions.", "The distance to the next band is the least at one k-point, among the states within 0.1 eV of the edge.", "Coordinates of k are in the reciprocal axes of the conventional cell.", "The remaining notes are on the crystal's structure and ground state.", "The gap in r²SCAN+rVV10 is typically 20 to 30% too narrow, by our tests."], "structure": {"cell": {"a": 11.586, "b": 6.607, "c": 8.143, "beta": 118.77}, "sites": [["Ba", "4i", 0.2062, 0, 0.703], ["Sr", "2a", 0, 0, 0], ["B", "4i", 0.4599, 0, 0.2601], ["S", "4i", 0.2818, 0, 0.1521], ["S", "8j", 0.0513, 0.2636, 0.3135]], "relaxed_in": "r²SCAN+rVV10", "starting_structure": "a calculated one from the Alexandria database"}, "values": {"electron_mass_mₑ": 0.82, "electron_masses_by_direction_mₑ": {"at 7° from the normal to the ab plane": 0.65, "along b": 0.7, "at 7° from a": 1.4}, "electron_density_of_states_mass_mₑ": 0.82, "effective_density_of_conduction_states_at_300_K_per_cm3": 1.9e+19, "conduction_bottom_at": "Γ", "distance_to_the_next_conduction_band_eV": 0.95, "hole_mass_mₑ": 0.94, "hole_masses_by_direction_mₑ": {"along b": 0.47, "at 2° from a": 1.0, "at 2° from the normal to the ab plane": 9.2}, "hole_density_of_states_mass_mₑ": 2.0, "effective_density_of_valence_states_at_300_K_per_cm3": 7.2e+19, "valence_top_at": "near k = (0.13, 0, −0.22)", "distance_to_the_next_valence_band_eV": 0.01}, "ground_state": {"method": "r²SCAN+rVV10", "program": "dft", "energy_above_hull_meV_per_atom": 43, "magnetic_order": "none"}, "run_times": {"this_property": ["r²SCAN+rVV10 single point with band energies, 6 runs (11 atoms, 36 k-points): from 8 s (bands at 58 k-points) to 14 s (bands at 277 k-points) on 16 vCPUs (AMD EPYC), summing to 64 s.", "BoltzTraP2, band interpolation and Boltzmann transport (11 atoms, 4 bands, 755 irreducible k-points): 39 s on 4 vCPUs (AMD EPYC).", "Together these used 20 vCPU-minutes."]}}